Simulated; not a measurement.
{"formula": "Rb2As3", "space_group": "Fmmm", "property": "large polarons", "method": {"name": "r²SCAN+rVV10, by Fröhlich's model and Feynman's solution of it, from the band masses, the Born charges and the vibrations at Γ, with the response to a field in r²SCAN", "program": "dft", "known_error": "In our tests on six simple semiconductors and halides, the electrons' coupling lay within 20% of the value that follows from measurements in five (listed by Devreese, arXiv:cond-mat/0004497) and was half of it in CuCl (whose measured phonon we took from memory), and holes, edges of d or f bands and compounds of Pb, Bi or Po weren't tested."}, "notes": ["Spin–orbit coupling is left out. Where an edge is made of the levels of As, other than s levels, it can change that carrier's mass severalfold, and the other values change with the mass.", "Masses are in electron masses, at the polar phonons' energy from each band edge, and α is the Fröhlich coupling. The model leaves out short-range forces, which can trap a carrier whatever its α.", "Here k is in the reciprocal vectors of the cell that is given."], "caution": "Some of these results are doubtful; see the notes after them.", "values": {"electron_frohlich_coupling": 1.68, "electron_polaron_binding_meV": 23, "electron_polaron_mass_m_e": 0.93, "hole_frohlich_coupling": 1.55, "hole_polaron_binding_meV": 21, "hole_polaron_mass_m_e": 0.76, "mean_longitudinal_polar_phonon_meV": 13}, "structure": {"cell": {"a": 9.049, "b": 10.098, "c": 15.087}, "sites": [["Rb", "8f", 0.25, 0.25, 0.25], ["Rb", "8h", 0, 0.2364, 0], ["As", "8i", 0, 0, 0.341], ["As", "16n", 0.2282, 0, 0.4209]], "relaxed_in": "r²SCAN+rVV10", "starting_structure": "a calculated one from the Materials Project"}, "ground_state": {"method": "r²SCAN+rVV10", "program": "dft", "energy_above_hull_meV_per_atom": 0, "magnetic_order": "none"}, "notes_on_the_results": {"notes": ["ε∞ is 5.22 and ε₀ is 7.70, and 1/ε∞ − 1/ε₀, as a mean over directions, is 0.0620. The longitudinal polar modes that screen most lie between 10 and 16 meV.", "Electrons, at a point near k = (0.18, 1, 0): the conductivity mass is 0.67, and α uses ⟨√m⟩² = 0.69. Summed over the polar modes, α is 1.68, and with a mean phonon of 13 meV the length √(ħ/2mω) is 20.3 Å. The polaron is bound by 22.8 meV, and its mass is 0.93. Another valley at a point near k = (0, 0, 0.64), 0.13 eV further from the gap, is left out. At the zone-boundary point k = (0, 1, 0) the conduction bands are within 0.03 eV of this edge, which a parabola with that conductivity mass wouldn't be, so the electrons' values are rough.", "Holes, at the zone-boundary point k = (0, 1, 0): the conductivity mass is 0.56, and α uses ⟨√m⟩² = 0.60. Summed over the polar modes, α is 1.55, and with a mean phonon of 13 meV the length √(ħ/2mω) is 22.1 Å. The polaron is bound by 20.7 meV, and its mass is 0.76. With the band's anisotropy, the coupling is taken to add to the polaron's mass as α = 1.71 would in a round band. By direction and band, the masses run from about 0.34 to 1.1 or more, so one mass stands for them only roughly.", "The lowest vibration at Γ, at 19 cm⁻¹, is too near zero to tell whether the crystal would distort.", "With so narrow a calculated gap, ε∞ and a light band's mass can be far off, and the polarons' values with them.", "The remaining notes are on the crystal's structure and ground state.", "At its size, the gap in r²SCAN+rVV10 is typically 20 to 40% too narrow, by our tests, and can be under half the real one."]}, "run_times": {"this_property": ["r²SCAN+rVV10 finite-difference Γ-point phonons with their ground state (10 atoms, 128 k-points): 72 s on 16 vCPUs (AMD EPYC).", "r²SCAN DFPT permittivity and Born charges with their ground state (10 atoms, 128 k-points, further k-points of its own for the field's response): 56 s on 16 vCPUs (AMD EPYC).", "r²SCAN+rVV10 single point with band energies, 2 runs (10 atoms, 75 k-points): 8 s (bands at 56 k-points) and 17 s (bands at 99 k-points) on 16 vCPUs (AMD EPYC).", "r²SCAN+rVV10 single point with band energies, 4 runs (10 atoms, 75 k-points): from 10 s to 15 s (both of those: bands at 8 k-points) on 4 vCPUs (AMD EPYC), summing to 49 s.", "Together these used 44 vCPU-minutes."]}}